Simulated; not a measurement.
{"molecule": "BCl2(NMe3)", "what": "The cross section and rate for the ionisation of dichloro(trimethylamine)boron by electrons, with its polarisability, in the gas", "formula": "C3H9BCl2N", "ligands": {"NMe3": "trimethylamine"}, "about": "Each species is calculated as one molecule in vacuum, in its lowest form found. Molecules are chosen to fill series, and some have never been made.", "series": ["The ions of MCl2(NMe3), in the gas", "The ions of B(NMe3)X2, in the gas", "The ions of BCl2L (L neutral), in the gas", "The ions of BClₙ(NMe3), in the gas"], "method": {"structure": "The lowest form found of the neutral, a doublet, from starts that the learned potential OrbMol-v2 proposed. It was relaxed in ωB97X-D3(BJ), in PySCF.", "cross_section": "The binary-encounter-Bethe (BEB) model of Kim and Rudd (Phys. Rev. A 50, 3954), a formula with no fitted constant, on the binding and kinetic energies of Hartree–Fock orbitals from PySCF 2.15.1. Those are in def2-TZVP. The level with the largest share (97%) of the orbital that ωB97X-D3(BJ)'s ion lacks is moved to ωB97M-V's vertical ionisation energy, as is any that lies above that, and the others keep Hartree–Fock's energies, which are often too deep. The rates depend strongly on those levels, so they're rougher than the peak. It's the total over all the ions that a collision gives, but leaves out excitation followed by autoionisation. Orbitals of like energies are listed together. Atoms beyond Ne have that basis uncontracted, and SBKJC core potentials, after Huo and Kim (Chem. Phys. Lett. 319, 576). Ionisation from those cores is left out.", "on_G₀W₀'s_levels": "The same sum, on ωB97X-D3(BJ)'s orbitals in that basis, with their binding energies from PySCF's G₀W₀ (density-fitted, by analytic continuation), and with no level moved. Each estimates a band of the photoelectron spectrum, without spin–orbit coupling, though beyond about 20 eV a real band often breaks up into satellites. Levels that DFT puts deeper than 40 eV only keep DFT's energies, and are marked so. A level's make-up is Löwdin's, in the free atoms' orbitals. Each spin has levels of its own, which only roughly stand for the ion's multiplets.", "dipole_and_polarisability": "ωB97M-V without its VV10 term, in PySCF, with all electrons in x2c-TZVPPall and diffuse functions. The polarisability is the electronic part alone, from the dipole in small static fields."}, "checks_against_measurements": ["On 13 measured peak cross sections of main-group molecules (etchants, CO2 and halides of Si, Ga, Ge and Sn), BEB on Hartree–Fock's levels is off by a mean of 1.54 Å² (20.6%), and it misses the limits that were set beforehand (20% in values, 50% in their differences, and 85% of those with the right sign). Its mean signed error is -9.8%, and its largest is 3.71 Å². Its differences between related molecules are 38% off, and 10 of the 11 that are clearly not zero have the right sign. On those 13, BEB on G₀W₀'s levels is off by 22.7%, and misses the limits too. On 7 more (alcohols, oxides of nitrogen and C2H2), which are too few to judge, the two are off by 12.5% and 20.6%, or 16.1% and 19.5% with a rough value for SiMe4.", "The rates, and the cross sections away from the peak, aren't checked.", "On 240 measured photoelectron bands up to 20 eV, of 50 small closed-shell molecules with no metal (matched in order), G₀W₀ is off by a mean of 0.24 eV (1.6%) and at most 1.0 eV, which passes the limit of 3% that was set beforehand. On 58 measured first bands of closed shells, many with heavy atoms, G₀W₀ is off by a mean of 0.15 eV (1.3%) and at most 0.5 eV, which passes the limit of 3% that was set beforehand. Radicals' aren't checked.", "On 16 measured polarisabilities (of hydrides, halides, three metallocenes and OsO4), ωB97M-V is off by a mean of 0.31 Å³ (3.6%), which passes the limit of 6% that was set beforehand, as do its trends. It had no case like this one, so this counts as unchecked."], "vertical_ionisation_energy_eV": {"ωB97M-V": 6.19, "PBE0-D3(BJ)": 6.41, "r²SCAN-D4": 6.47, "B2GP-PLYP-D3(BJ)": 6.29, "CCSD(T)": 6.33}, "Hartree–Fock_orbitals_[binding_eV,kinetic_eV,electrons]": [[7.5, 27.9, 1, "moved to the ionisation energy"], [11.0, 25.4, 2], [11.4, 24.0, 1], [11.7, 24.0, 1], [11.9, 26.6, 2], [12.2, 22.1, 1], [13.1, 22.2, 1], [13.6, 26.1, 2], [14.1, 33.1, 2], [15.1, 34.7, 4], [15.3, 29.7, 2], [16.3, 27.6, 3], [16.5, 27.0, 2], [16.8, 26.7, 1], [18.6, 31.6, 4], [20.3, 30.6, 2], [24.1, 38.0, 2], [27.2, 36.4, 4], [28.5, 16.4, 2], [29.4, 15.7, 2], [35.7, 46.4, 2], [208.1, 296.9, 2], [307.2, 435.9, 6], [426.3, 602.0, 2]], "BEB_cross_section_Å²": {"8 eV": 0.416, "10 eV": 0.826, "12 eV": 1.32, "15 eV": 3.0, "20 eV": 6.87, "30 eV": 12.7, "50 eV": 17.6, "70 eV": 18.6, "100 eV": 18.0, "200 eV": 14.1, "500 eV": 8.19, "1000 eV": 4.94}, "its_peak": {"eV": 72, "Å²": 18.6}, "BEB_rate_coefficient_for_Maxwellian_electrons_m³_per_s": {"kT = 2 eV": {"value": 1.1e-15, "with_the_methods'_highest_and_lowest_ionisation_energies": [9.4e-16, 1.1e-15]}, "kT = 3 eV": {"value": 5.6e-15, "with_the_methods'_highest_and_lowest_ionisation_energies": [5.1e-15, 5.6e-15]}, "kT = 5 eV": {"value": 2.8e-14, "with_the_methods'_highest_and_lowest_ionisation_energies": [2.7e-14, 2.8e-14]}, "kT = 10 eV": {"value": 1.3e-13, "with_the_methods'_highest_and_lowest_ionisation_energies": [1.3e-13, 1.3e-13]}}, "on_G₀W₀'s_levels": {"G₀W₀_levels_[binding_eV,kinetic_eV,electrons,make-up]": [[6.5, 28.0, 1, "48% B 2p, 25% Cl 3p"], [10.5, 25.7, 2, "98% Cl 3p"], [10.9, 24.3, 2, "98% Cl 3p"], [11.2, 27.2, 2, "86% Cl 3p"], [11.6, 22.1, 1, "85% Cl 3p"], [12.1, 22.3, 1, "75% Cl 3p"], [12.9, 26.5, 2, "77% Cl 3p"], [13.1, 33.8, 1, "26% Cl 3p, 24% N 2p"], [13.2, 33.9, 1, "24% N 2p, 23% Cl 3p"], [14.2, 34.9, 4, "51% C 2p, 30% H 1s"], [14.5, 30.4, 2, "58% C 2p, 40% H 1s"], [15.3, 28.0, 3, "48% C 2p, 28% H 1s"], [15.5, 26.9, 1, "41% Cl 3p, 21% C 2p"], [15.5, 27.6, 2, "49% C 2p, 28% H 1s"], [17.3, 32.7, 4, "46% C 2p, 23% N 2p"], [18.5, 30.9, 2, "32% C 2p, 30% N 2p"], [21.6, 38.7, 2, "32% H 1s, 25% C 2s"], [24.1, 37.1, 4, "44% C 2s, 27% H 1s"], [24.2, 17.3, 2, "70% Cl 3s"], [24.8, 16.0, 2, "74% Cl 3s"], [30.6, 47.2, 2, "45% N 2s, 21% C 2s"], [187.6, 296.5, 2, "100% B 1s", "DFT's"], [281.1, 435.5, 6, "99% C 1s", "DFT's"], [395.1, 601.5, 2, "100% N 1s", "DFT's"]], "BEB_cross_section_Å²": {"8 eV": 0.3, "10 eV": 0.678, "12 eV": 1.44, "15 eV": 3.59, "20 eV": 8.14, "30 eV": 14.7, "50 eV": 19.9, "70 eV": 20.7, "100 eV": 19.9, "200 eV": 15.5, "500 eV": 8.91, "1000 eV": 5.36}, "its_peak": {"eV": 70, "Å²": 20.7}, "BEB_rate_coefficient_for_Maxwellian_electrons_m³_per_s": {"kT = 2 eV": 1e-15, "kT = 3 eV": 5.9e-15, "kT = 5 eV": 3.2e-14, "kT = 10 eV": 1.5e-13}, "agreement": "Its first level, at 6.52 eV, is 5% above ωB97M-V's vertical ionisation energy. Its peak is 11% above that on Hartree–Fock's levels, and its rate at kT = 3 eV is 6% above theirs."}, "in_ωB97M-V": {"dipole_moment_D": 6.41, "mean_polarisability_Å³": 13.9}, "atoms_in_ωB97X-D3(BJ)_Å": "B 0.000 0.000 0.000; Cl -0.543 -1.730 -0.100; Cl 0.290 0.601 1.689; C -0.506 2.356 -0.780; N -1.042 0.968 -0.776; C -2.386 0.961 -0.133; C -1.169 0.514 -2.187; H -1.176 3.003 -1.365; H 0.498 2.340 -1.223; H -0.434 2.716 0.252; H -2.770 -0.066 -0.140; H -2.278 1.301 0.904; H -3.067 1.627 -0.684; H -0.169 0.490 -2.636; H -1.591 -0.496 -2.202; H -1.822 1.210 -2.736", "run_times": ["ωB97X-D3(BJ) relaxations of a neutral species, with its vibrations, and its single points in four functionals and with spin–orbit coupling, and its ions at that structure, its Hartree–Fock orbitals and its dipole in small fields, in PySCF (16 atoms): 790 s on 8 vCPUs (AMD EPYC).", "ωB97X-D3(BJ) single points of a neutral and its cation, with the neutral's Hartree–Fock orbitals and G0W0 levels, in PySCF (16 atoms): 336 s on 8 vCPUs (AMD EPYC)."]}